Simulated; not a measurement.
{"formula": "Ca4HfN4", "space_group": "P-1", "property": "refractive index and optical absorption", "method": {"name": "r²SCAN by independent particles, moved to HSE06's gap, without excitons, local fields, phonons or spin–orbit coupling", "program": "dft", "known_error": "In our tests on 54 crystals with direct gaps over 1.2 eV, it missed the refractive index measured below the gap by 3% on average, while Abbe numbers were about a quarter too high, and absorption near the edge was often only half the measured."}, "notes": ["The onsets share the error of HSE06's gap. In our tests on 150 semiconductors to which it gave 1 to 4 eV, HSE06 missed the measured gap by 0.3 eV on average, and was up to about 1 eV too narrow in ionic ones.", "The remaining notes are on the crystal's structure and ground state.", "The gap in r²SCAN is typically 20 to 30% too narrow, by our tests."], "structure": {"cell": {"a": 6.095, "b": 6.099, "c": 9.253, "alpha": 84.8, "beta": 70.78, "gamma": 68.45}, "sites": [["Ca", "2i", 0.0407, 0.2462, 0.4032], ["Ca", "2i", 0.2639, 0.2444, 0.9924], ["Ca", "2i", 0.3099, 0.7311, 0.8075], ["Ca", "2i", 0.4505, 0.2635, 0.5738], ["Hf", "2i", 0.1062, 0.7192, 0.2367], ["N", "2i", 0.0741, 0.4878, 0.802], ["N", "2i", 0.1848, 0.0155, 0.6159], ["N", "2i", 0.3029, 0.5141, 0.3779], ["N", "2i", 0.3061, 0.8459, 0.0477]], "relaxed_in": "r²SCAN", "starting_structure": "a calculated one from the Materials Project"}, "values": {"refractive_index_at_long_wavelengths": 2.3, "electronic_permittivity": 5.3, "refractive_index_at_589_nm": 2.46, "refractive_index_at_589_nm_by_polarisation": {"at 44° from a": 2.42, "at 47° from a": 2.46, "at 45° from c": 2.48}, "birefringence_at_long_wavelengths": 0.033, "birefringence_at_589_nm": 0.063, "abbe_number": null, "onset_of_direct_absorption_at_1_per_μm_eV": 2.81, "onset_above_band_gap_eV": 0.66, "onset_of_direct_absorption_at_10_per_μm_eV": 3.35, "direct_absorption_at_589_nm_per_μm": 0, "efficiency_of_an_ideal_solar_cell_0.5_μm_thick_by_direct_absorption_percent": 7.9}, "ground_state": {"method": "r²SCAN", "program": "dft", "energy_above_hull_meV_per_atom": 0, "magnetic_order": "none"}, "notes_on_the_results": {"notes": ["Every transition is moved up by 0.55 eV, which makes the least direct gap 2.28 eV, as in HSE06. The band gap in HSE06 is 2.15 eV, and without phonons nothing is absorbed between the two.", "The transition across r²SCAN's least direct gap, at Γ, is weak: its Kane energy 2|p|²/m is 0.07 eV, as a mean over polarisations. The first transition at that point whose mean Kane energy is 1 eV or more lies 1.17 eV higher.", "Direct absorption that is under 1 per μm, but can still matter in a thick piece, begins at the least direct gap of 2.28 eV.", "Some polarisation reaches 1 per μm at 2.54 eV, and at 2.97 eV all of them do, a spread of 0.43 eV. The first polarisation lies at 53° from a and the last at 46° from b, 90° apart.", "Up to 9 eV, the mean ε₂, smoothed, has a peak of 6.3 at 5.4 eV.", "The mean index rises by 0.1511 from 656 to 486 nm, for an Abbe number of 9.6, which doesn't count, since the crystal absorbs at or near those wavelengths.", "Sunlight (AM1.5G) offers 11.6 mA/cm² above the band gap of 2.15 eV, of which a film 500 nm thick on a mirror, with no reflection at its front, absorbs 4.7 by direct transitions. With only the radiative loss of a perfect absorber with that gap, a film's efficiency would be 7.9%."]}, "run_times": {"this_property": ["HSE06 single point with band energies (18 atoms, 40 k-points, bands at 4 k-points): 38 s on 16 vCPUs (AMD EPYC).", "r²SCAN single point with independent-particle optics, 2 runs (18 atoms, 60 k-points): 14 s (1 k-point for the optics, 78 empty bands) and 5.8 min (112 empty bands) on 16 vCPUs (AMD EPYC).", "Together these used 1.8 vCPU-hours."]}}